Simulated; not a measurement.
{"film": "CuAl", "face": "η₂-CuAl(001)", "precursor": "[CuI]3", "co_reactants": ["Al(N(CH3)2)3", "H2"], "about": "A calculated cycle of thermal atomic layer deposition (ALD), in growth on one face of the film itself, so it says nothing of nucleation on another material. Its values are calculated, and use a measurement only where they say so. The precursor and the process may never have been tried, and volatility wasn't calculated. * marks an adsorbed species, (g) a gas and (s) a solid. Formulas show which atoms are joined, and no multiple bonds.", "caveat": "In rev-vdW-DF2's tests of this slab with Cl, CO and an adatom, a finer k-mesh than the energies' moved an energy of adsorption by up to 0.02 eV (1.6%), a wider cell (where the site was the same) by 0.01 eV (1.1%), and more held layers by 0.05 eV (3.6%), where the percentages are of those energies' mean size. The film is taken to be this form of the crystal, though it may grow in another, or be amorphous.", "series": ["Thermal ALD on η₂-CuAl(001) with Al(N(CH3)2)3 and then H2, in which the metal's precursor changes", "Thermal ALD on η₂-CuAl(001) from [CuI]3, in which the co-reactant changes", "Thermal ALD from [CuI]3 and Al(N(CH3)2)3 and then H2, in which the film or its face changes"], "conditions": "[CuI]3 at 10 Pa for 2 s, then Al(N(CH3)2)3 at 100 Pa for 10 s, then H2 at 100 Pa for 10 s, each followed by 5 s in vacuum. Single CuI units are in equilibrium with larger molecules, which are taken to land as such units with no barrier. Single Al(N(CH3)2)3 units are in equilibrium with larger molecules, which are taken to land as such units with no barrier.", "method": {"slab": "The slab was cut from the crystal at rev-vdW-DF2's lattice (a = 12.064, b = 4.085, c = 6.914 Å), and is 11.3 Å thick, with its lowest 70% of atoms held and Al and Cu outermost. That cell is monoclinic, with β = 124.9°. In rev-vdW-DF2 it had the lowest surface energy of 43 endings of 6 low-index faces that aren't polar, each in its smallest cell, at chemical potentials midway between those of the film's equilibria with its two neighbouring solids.", "dft": "Plane-wave PAW DFT in our DFT code. Each adsorbed fragment and each step was calculated alone on a slab about 11 to 14 Å wide. Learned potentials proposed poses and paths, and rev-vdW-DF2 gave the structures and the adsorbates' harmonic vibrations. r²SCAN+rVV10, optB88-vdW and RPBE are single points on those. optB88-vdW is close kin to rev-vdW-DF2, so their agreement shows little. RPBE has no dispersion, and can leave a molecule unbound on those structures, which acts as a false barrier to its landing, so its kinetics means little for bulky precursors.", "network": "The steps were listed by rule: the loss of each ligand, the scissions of small fragments, chosen transfers of H and of ligands, and the ways to volatile products. A step outside that list may be faster. A metal complex or silane that any of our cycles doses is taken only in the pose in which it lands, even where a step makes it on the face. Some have a form that is lower by 0.2 to about 2 eV, so such a step can be far too slow. A larger ligand breaks down only by the one or two routes that a rough search with the learned potential PET-MAD found easiest, and takes H in one order. That choice matters: for one Ru precursor, adding other cycles' carbon fragments cut the growth 7 to 600 times, and the precursor's own deposition thousands of times. The co-reactant by itself runs on all this cycle's steps, which depend on the precursor's ligands, so its own deposit, and whether growth counts as self-limited, can differ greatly between cycles on one face.", "rates": "Harmonic transition-state theory, on the adsorbates' own modes less a saddle's lowest, with those under 50 cm⁻¹ raised to that, and ideal gases with their full entropy. There's no tunnelling, and equivalent paths count once. Diffusion and a molecule's landing in its adsorbed state are assumed to have no barrier. An atom joins or leaves a solid, with no barrier, as a bare adatom. On a flat face a lone one usually lies well above the solid, so the last ligand may leave more easily at a real step or island. A metal atom can also do so with one of the face's O, as at a kink, and in a further run with one halogen. Either can give etching, which may or may not be real. Where DFT's layers of a compound film's own elements, or of Al or Zn, gather into islands, atoms also pass straight between those and the solids, which can speed etching as well as growth, though a step's values are a lone adatom's. Other atoms first have to leave theirs.", "simulation": "Our own mean-field rate equations, with 15 sites a nm² and nothing fitted to measurements, ran from the clean face for up to 100 cycles. Residues can go on building up for thousands, so even a growth that isn't marked as still changing may later fall, or stop. By-products never return, one with a metal, Si or B but no C or H leaves no faster than its vapour pressure in that functional allows (where it isn't also a reactant, and the calculated solids and 100 Pa of O2 can make it up; RPBE's is often many powers of ten above the others', and can give false etching), and the face keeps its structure. In a cycle, residues stay on top and block the face, and a solid that their chemical potentials favour is only noted. The precursor was also run by itself, on the steps that all its cycles on this face share, and once more with its metal's carbides, nitrides, oxides and phosphides free to grow and one atomic layer of the film within reach. Any carbon of its own can also become graphite, with no barrier, in a third such run, and in no other. In those three its own O, and its N except on a nitride, are crowded as its other fragments are. No other solid has a surface of its own, so the model can miss the growth of an oxide that ends a real window. The cycles ended sooner only where they repeated exactly, or were very slow to integrate. Any others are marked as still changing if their deposit varied by over 5% plus 0.005 atoms a nm² in the last 30, unless they swing. A swing's mean can depend on the time steps. The metal and each calculated compound of the film's two elements can grow, with no barrier to nucleation or to mixing, though a bare metal atom reaches a compound only through its pure solid, and one atomic layer of the earlier film can react in each cycle, or in the whole of a reactant's run by itself. Many windows rest on that depth. Bare foreign adatoms that are under 1e-20 a site name no solid, unless the face also holds islands of them, or bare carbon chains.", "crowding": "A fragment's binding weakens as in DFT's layers of it, or of one with the same two or more atoms other than H, and steeply beyond the densest, which a small cell can make too sharp for a large ligand. Any other, and NH3, is raised by the layer's spreading pressure times its van der Waals footprint, and if it's volatile by at most its binding. Any attraction in DFT's layers is left out, unless single atoms gather into islands. A gas with a calculated vapour pressure counts as volatile above 1e-4 Pa, a sharp switch that can itself start or stop the growth. Only this cycle's own layers lend their curves, so another cycle on this face may crowd the same fragment differently. A molecule that may lie on top of the layer takes almost no room, so one that evaporates slowly can pile up past a layer. A metal complex's saddle is raised as its reactants are, and any other by the mean of its two sides. There are no hydrogen bonds between unlike species, so NH3 and H2O are hindered too much. In 5678 of our rev-vdW-DF2 calculations of a fragment or a saddle in a layer of another, made after this rule was chosen, the mean rise was 0.52 eV, and 0.80 eV by this rule, whose mean error was 0.50 eV (77% of the rises' mean size). 40% of those layers were of O, CO, Cl or F, and 75% on pure metals. A full layer can jam, since a step's products need their whole size in it, which can give a false lack of growth. Growth can be very sensitive to those sizes: making one residue 7% smaller cut one cycle's a hundredfold, and giving fragments that differ only in H their own sizes, in place of one, moved some onsets by over 200 K, in several functionals alike. The model also assumes that H crowds only H, that bare metal atoms crowd only each other, that a co-reactant's own O, N, halogen, Si, B, Al or Zn species crowd only each other (but for O beside a halide or oxide precursor), and that all the rest crowd each other. In DFT's layers those groups do crowd each other. The assumption stands in for a real layer's defects and for reactions on top of it, so the groups' amounts can add up to more than a real face holds. One further run has a single group. Where a layer was calculated in two cells, and its lone fragment binds more strongly in the wider one than in the narrower, that gain is left out, as is any smaller repulsion."}, "checks_against_measurements": ["This model missed our pass mark against published processes (70% of each outcome right, and temperatures within 50 K, better than guessing their median and 75% in order). So did an earlier version, whose cases guided its changes. It ran at its own doses, on flat faces, and is fitted to no case, but wasn't built blind to any. Growth counted, self-limited or not, at any temperature that the paper tried, unless one foreign solid stayed favoured. The figures are rev-vdW-DF2's. Its new cases are too few for a pass. Of 6 processes that grew the metal, it grew it in 3, but all of those are just old cases with one more dose. In 6 that grew an oxide or a nitride, it grew no metal, but nothing else either. For 7 precursors, its temperatures of decomposition were a mean 219 K from the published ones (42% of the absolute temperature; +162 K with its sign), or 120 K (23%; +40 K) if their carbon can become graphite, against 85 K for guessing their median. Many of the published ones are only upper bounds, and one is disputed. On the old cases, which are no test of the changes, it grew the metal in 19 of the 24 that did (RPBE in 4, and rev-vdW-DF2 in 2 if every adsorbate crowds every other), and wrongly in 3 of the 11 that didn't. It was off by 78 K (16%; +58 K) in 18 lowest reported temperatures of growth, against 47 K for guessing, and by 267 K (50%; +255 K) in 8 of decomposition, or 126 K (24%; +37 K) with graphite, against 86 K. Temperatures outside 50 to 650 °C count as those ends, and without graphite 9 of the 15 precursors didn't decompose below 650 °C. Most of the processes that grew the metal burn the ligands of Ru, Rh or Ir, and none confirms the model's growth from a chloride, or of a silicide or an aluminide.", "The model also missed our pass mark on published processes for Co, Cu, Ni, Pt, W and four nitrides, with no silicide or aluminide among them. They were listed beforehand, but the model was then changed after runs on closely related cycles, and a few weren't calculated. In rev-vdW-DF2 it grew the metal in 13 of 15 that did (7 if every adsorbate crowds every other, and 4 in RPBE), though two of those were only a Cu precursor's own decomposition. The count stayed at 13 until more of nitrogen's steps were added, which made it 14, but that came after these results had been seen, so the gain is no test. It grew the metal in just 2 of 12 more that had been set aside as poorer tests. It grew a conducting nitride in 2 of 10 that did, and only from 450 °C. Of 28 that gave an oxide, another nitride or nothing, it wrongly grew the conductor in 11 (4 with that crowding), and nothing in 14. With O₂ or O₃ as the only co-reactant, all 12 processes of Co, Cu, Ni and W really gave oxides, but it gave the metal in 7. It was off by a mean 122 K (23% of the absolute temperature; +89 K with its sign) in 11 lowest reported temperatures of growth, most of all on the nitrides, against 79 K for guessing their median. In 11 temperatures of decomposition, many only bounds and none on Cu or Ni, it was off by 264 K (51%; +264 K), or 135 K (26%; +84 K) with graphite, against 66 K. Those figures count as 650 °C the 2 that didn't grow below that, and the 7 that didn't decompose (1 with graphite).", "Against the tabulated enthalpies of 26 whole reactions of 12 precursors (halides, carbonyls and RuO₄), for each molecule of precursor, the mean absolute error was 1.57 eV (47% of the mean size) in rev-vdW-DF2, 1.59 (47%) in r²SCAN+rVV10, 1.94 (57%) in optB88-vdW and 1.76 (52%) in RPBE. Every one was too far uphill in every method, so the methods' spread doesn't show this error. VASP repeated three of them in all but RPBE, and was a further 0.05 to 0.36 eV uphill (2% to 13% of the error). In rev-vdW-DF2, 93 differences between them of over 0.3 eV (5.1 on average) were 15% off, and 95% had the right sign. So rev-vdW-DF2 missed our pass mark (0.5 eV and 15%). For 3 that burn two precursors' ligands, the mean absolute error was 5.53 eV (8.9% of the mean size) in rev-vdW-DF2, 4.46 (7.1%) in r²SCAN+rVV10, 5.67 (9.1%) in optB88-vdW and 4.88 (7.8%) in RPBE. So rev-vdW-DF2 missed our pass mark (the same).", "Against 15 barriers of small molecules on Ru, Rh, Ir and NiAl, derived from measurements (three are those of functionals that match molecular beams, one of them RPBE), the mean absolute error was 0.41 eV (46% of the mean size) in rev-vdW-DF2, 0.50 (55%) in r²SCAN+rVV10, 0.35 (39%) in optB88-vdW and 0.16 (18%) in RPBE. On average rev-vdW-DF2 put the 7 from the gas 0.56 eV (77%) too low, the 5 splittings on the surface 0.29 eV (31%) too low and the 3 recombinations 0.28 eV (22%) too high. In rev-vdW-DF2, 29 differences between them of over 0.2 eV (0.87 on average) were 58% off, and 86% had the right sign. So rev-vdW-DF2 missed our pass mark (0.2 eV and 25%, with differences under 50% off and 85% right in sign). RPBE met it. Trends between faces are barely tested. No measured case had a halogen, a precursor or a large ligand, or was on Mo or a silicide.", "Against 9 binding energies of H, O and small molecules on Ru, Rh and Ir, derived from measurements, the mean absolute error was 0.33 eV (29% of the mean size) in rev-vdW-DF2, 0.49 (43%) in r²SCAN+rVV10, 0.33 (29%) in optB88-vdW and 0.29 (25%) in RPBE. In rev-vdW-DF2, all of them were too strong. RPBE's error is mostly that of NH₃ and two alkanes, which it binds too weakly or not at all. In rev-vdW-DF2, 7 differences between them of over 0.2 eV (0.61 on average) were 25% off, and 100% had the right sign. So rev-vdW-DF2 missed our pass mark (0.2 eV and 25%, with differences under 50% off and 85% right in sign). Trends between faces are barely tested. No measured case had a halogen, a precursor or a large ligand, or was on Mo or a compound."], "this_network": {"fragments": 66, "steps": {"with a saddle": 104, "with no saddle on their lowest proposed path": 1, "with an estimated top": 1, "dropped, since a fragment of theirs falls apart by itself": 1}, "layers": 15}, "how_steps_are_given": "Each functional's list is the reaction energy and the barrier (electronic, in eV), and log10 of the rate constant per second at 200, 300 and 400 °C. All are for the bare face, and count from reactants that lie apart, so crowding changes them. A rate is the constant times each reactant's coverage, and a landing's is for one site at its dose's pressure. The bonds and the prefactor are rev-vdW-DF2's, and the prefactor goes with the electronic barrier at 300 °C. The lists of fastest steps rank only scissions, chosen transfers and desorption, and not additions or most other reverse steps, which may be faster.", "cycle": {"simulation": "rev-vdW-DF2's at 75 °C", "outcome": "self-limited growth, off the film's composition", "its last cycle's balance for each Cu atom, to two figures, without traces but with side reactions, which an endless supply of gas can make huge": "0.38 [Al(N(CH3)2)3]2(g) + 0.31 [CuI]3(g) → 0.012 Cu3Al(s) + 0.96 Cu(s) + 0.62 Al(N(CH3)2)2I(g) + 0.07 Al(N(CH3)2)I2(g) + 0.066 AlI3(g) + CH3NCH2(g) + 0.5 H2(g)", "doubt": "For its gases to leave at 75 °C, the model's crowding has to weaken their binding: Al(N(CH3)2)2I's by at least 1.7 eV. On a real face they may stay, or react in another way.", "route": "One closed route along that cycle's net flows, for one unit of Cu. Others run beside it, so its net reaction needn't be the balance. On balance this route takes up no H2.", "net": {"reaction": "1/2 [Al(N(CH3)2)3]2(g) + 1/3 [CuI]3(g) → Cu(s) + Al(N(CH3)2)2I(g) + CH3NCH2(g) + 1/2 H2(g)", "electronic energy, and free energy at 200, 300 and 400 °C with each gas at 1 bar, in eV": {"rev-vdW-DF2": [1.49, -0.04, -0.31, -0.59], "r²SCAN+rVV10": [1.58, 0.06, -0.22, -0.49], "optB88-vdW": [1.6, 0.07, -0.2, -0.48], "RPBE": [0.95, -0.58, -0.85, -1.13]}, "agreement": "The functionals agree on the sign at 300 °C, where they differ by up to 0.65 eV, or 165% of its mean size.", "by_other_methods": {"about": "Enthalpy at 298 K, partly from measurement. The gases and the solid's free atoms are in each method, in Gaussians, with rev-vdW-DF2's vibrations. The atoms condense by their elements' measured enthalpies of sublimation (CRC Handbook, 2000), and a compound forms from its elements in rev-vdW-DF2. It has no spin–orbit coupling, whose lowering of a heavy atom would put deposition further downhill. No rate or simulation uses it. Against the tabulated enthalpies of 12 reductions of gaseous halides and oxides by H₂, the mean absolute error was 0.46 eV (20% of the mean size) in ωB97M-V, 0.55 (23%) in ωB97M(2) and 0.35 (15%) in CCSD(T). So ωB97M-V missed our pass mark (0.5 eV and 15%). On the 26 reactions by which the slabs' methods were checked, the mean absolute error was 0.72 eV (21% of the mean size) in ωB97M-V, 0.85 (25%) in ωB97M(2) and 0.32 (9.4%) in CCSD(T). On the 3 that burn ligands, the mean absolute error was 1.68 eV (2.7% of the mean size) in ωB97M-V, 1.68 (2.7%) in ωB97M(2) and 0.32 (2.1%) in CCSD(T) (on the 1 that gave a value). No scored case had Rh or Ir.", "enthalpy_at_25_°C_eV": {"ωB97M-V": 1.72, "ωB97M(2)": 1.87}}}, "doses": [{"dose": "[CuI]3", "sum": "1/3 [CuI]3(g) → Cu(s) + I*", "steps": [{"step": "[CuI]3(g) → 3 CuI*", "times": "1/3", "rev-vdW-DF2": [-4.62, 0.0, 3.5, 3.5, 3.5], "r²SCAN+rVV10": [-4.85, 0.0, 3.5, 3.5, 3.4], "optB88-vdW": [-4.72, 0.0, 3.5, 3.5, 3.4], "RPBE": [-3.12, 0.0, 3.5, 3.5, 3.5]}, {"step": "CuI* → Cu* + I*", "rev-vdW-DF2": [0.29, 0.41, 7.8, 8.6, 9.1], "r²SCAN+rVV10": [0.51, 5.7, 6.8, 7.6], "optB88-vdW": [0.23, 0.36, 8.4, 9.1, 9.5], "RPBE": [0.33, 0.45, 7.4, 8.3, 8.8], "bonds_at_the_saddle": "Cu–I 4.05 Å", "log10_prefactor": 12.2}, {"step": "Cu* → Cu(s)", "reaction_energy_eV": {"rev-vdW-DF2": -0.56, "r²SCAN+rVV10": -0.84, "optB88-vdW": -0.5, "RPBE": -0.47}}]}, {"dose": "Al(N(CH3)2)3", "sum": "1/2 [Al(N(CH3)2)3]2(g) + I* → Al(N(CH3)2)2I(g) + CH3NCH2(g) + 1/2 H2(g)", "steps": [{"step": "[Al(N(CH3)2)3]2(g) → 2 Al(N(CH3)2)3*", "times": "1/2", "rev-vdW-DF2": [-4.14, 0.0, 4.7, 4.6, 4.3], "r²SCAN+rVV10": [-4.46, 0.0, 4.7, 4.6, 4.5], "optB88-vdW": [-4.27, 0.0, 4.7, 4.6, 4.5], "RPBE": [-1.81, 0.0, -0.3, -1.7, -2.7]}, {"step": "Al(N(CH3)2)3* + I* → Al(N(CH3)2)3I*", "rev-vdW-DF2": [0.04, 0.94, 1.5, 3.3, 4.5], "r²SCAN+rVV10": [-0.1, 0.95, 1.4, 3.2, 4.5], "optB88-vdW": [0.04, 0.95, 1.4, 3.2, 4.5], "RPBE": [0.43, 1.03, 0.6, 2.5, 3.9], "bonds_at_the_saddle": "Al–I 2.82 Å", "log10_prefactor": 11.5}, {"step": "Al(N(CH3)2)3I* → Al(N(CH3)2)2I* + N(CH3)2*", "note": "Its top is the highest of several saddles.", "rev-vdW-DF2": [-0.32, 0.81, 5.1, 6.6, 7.6], "r²SCAN+rVV10": [-0.04, 0.96, 3.5, 5.2, 6.4], "optB88-vdW": [-0.38, 0.81, 5.2, 6.6, 7.6], "RPBE": [-0.57, 0.67, 6.7, 7.8, 8.7], "bonds_at_the_saddle": "Al–N 2.04 Å", "log10_prefactor": 13.7}, {"step": "Al(N(CH3)2)2I* → Al(N(CH3)2)2I(g)", "rev-vdW-DF2": [3.26, 3.26, -13.4, -7.6, -3.5], "r²SCAN+rVV10": [3.4, 3.4, -14.9, -8.8, -4.5], "optB88-vdW": [3.44, 3.44, -15.3, -9.1, -4.8], "RPBE": [1.61, 1.61, 4.2, 7.0, 8.9], "log10_prefactor": 21.1}, {"step": "N(CH3)2* → CH3NCH2* + H*", "rev-vdW-DF2": [0.13, 0.82, 5.5, 6.9, 7.8], "r²SCAN+rVV10": [0.24, 0.82, 5.6, 6.9, 7.9], "optB88-vdW": [0.02, 0.81, 5.7, 7.0, 8.0], "RPBE": [0.24, 0.82, 5.6, 6.9, 7.9], "bonds_at_the_saddle": "C–H 1.97 Å", "log10_prefactor": 14.1}, {"step": "CH3NCH2* → CH3NCH2(g)", "rev-vdW-DF2": [2.05, 2.05, -3.1, 0.5, 3.1], "r²SCAN+rVV10": [2.06, 2.06, -3.2, 0.5, 3.1], "optB88-vdW": [2.19, 2.19, -4.5, -0.6, 2.1], "RPBE": [1.2, 1.2, 6.0, 8.0, 9.5], "log10_prefactor": 18.6}, {"step": "2 H* → H2*", "times": "1/2", "rev-vdW-DF2": [0.36, 0.85, 4.6, 6.1, 7.2], "r²SCAN+rVV10": [0.34, 0.98, 3.3, 5.0, 6.2], "optB88-vdW": [0.46, 0.93, 3.8, 5.4, 6.6], "RPBE": [0.26, 0.89, 4.3, 5.8, 6.9], "bonds_at_the_saddle": "H–H 0.97 Å", "log10_prefactor": 13.6}, {"step": "H2* → H2(g)", "times": "1/2", "rev-vdW-DF2": [0.05, 0.05, 12.0, 12.0, 11.9], "r²SCAN+rVV10": [0.05, 0.05, 12.1, 12.0, 11.9], "optB88-vdW": [0.06, 0.06, 11.9, 11.9, 11.8], "RPBE": [-0.01, 0.0, 12.7, 12.5, 12.4], "log10_prefactor": 12.4}]}]}, "competing_reactions": {"fastest_steps_of_each_reactant_and_ligand": {"CuI*": [{"step": "CuI* → Cu* + I*", "values": "as above"}, {"step": "CuI* + Al* → AlI* + Cu*", "rev-vdW-DF2": [0.44, 6.0, 7.1, 7.9], "r²SCAN+rVV10": [0.59, 0.8, 4.0, 5.5, 6.5], "optB88-vdW": [0.41, 6.0, 7.1, 7.9], "RPBE": [0.47, 0.69, 5.1, 6.4, 7.3], "bonds_at_the_saddle": "Cu–I 3.56 Å, I–Al 3.33 Å", "log10_prefactor": 12.5}, {"step": "Al(N(CH3)2)2* + CuI* → Al(N(CH3)2)2I* + Cu*", "rev-vdW-DF2": [0.34, 0.79, 4.0, 5.5, 6.5], "r²SCAN+rVV10": [0.58, 0.86, 3.2, 4.8, 5.9], "optB88-vdW": [0.21, 0.77, 4.2, 5.6, 6.6], "RPBE": [0.36, 0.85, 3.3, 4.9, 6.0], "bonds_at_the_saddle": "Cu–I 3.04 Å, Al–I 2.76 Å", "log10_prefactor": 12.4}, {"step": "CuI* → CuI(g)", "rev-vdW-DF2": [3.3, 3.3, -18.4, -12.4, -8.3], "r²SCAN+rVV10": [3.64, 3.64, -22.0, -15.4, -10.8], "optB88-vdW": [3.33, 3.33, -18.7, -12.7, -8.5], "RPBE": [2.58, 2.58, -10.8, -6.1, -2.9], "log10_prefactor": 16.6}], "Al(N(CH3)2)3*": [{"step": "Al(N(CH3)2)3* → Al(N(CH3)2)2* + N(CH3)2*", "rev-vdW-DF2": [-0.33, 0.92, 4.0, 5.6, 6.8], "r²SCAN+rVV10": [-0.21, 1.09, 2.2, 4.2, 5.6], "optB88-vdW": [-0.31, 0.91, 4.0, 5.7, 6.9], "RPBE": [-0.16, 0.78, 5.5, 6.9, 7.9], "bonds_at_the_saddle": "Al–N 3.56 Å", "log10_prefactor": 13.7}, {"step": "Al(N(CH3)2)3* + CuI* → Al(N(CH3)2)3I* + Cu*", "rev-vdW-DF2": [0.34, 1.2, -1.1, 1.2, 2.8], "r²SCAN+rVV10": [0.41, 1.34, -2.5, 0.0, 1.8], "optB88-vdW": [0.27, 1.16, -0.6, 1.6, 3.1], "RPBE": [0.76, 1.35, -2.6, -0.1, 1.7], "bonds_at_the_saddle": "Cu–I 3.40 Å, Al–I 2.71 Å", "log10_prefactor": 11.8}, {"step": "Al(N(CH3)2)3* → Al(N(CH3)2)3(g)", "rev-vdW-DF2": [3.02, 3.02, -12.4, -6.9, -3.1], "r²SCAN+rVV10": [3.28, 3.28, -15.2, -9.3, -5.1], "optB88-vdW": [3.15, 3.15, -13.8, -8.1, -4.1], "RPBE": [1.33, 1.33, 5.6, 7.9, 9.5], "log10_prefactor": 19.6}], "H2*": [{"step": "H2* → H2(g)", "values": "as above"}, {"step": "H2* → 2 H*", "rev-vdW-DF2": [-0.36, 0.49, 6.2, 6.9, 7.3], "r²SCAN+rVV10": [-0.34, 0.64, 4.6, 5.6, 6.2], "optB88-vdW": [-0.46, 0.47, 6.5, 7.1, 7.5], "RPBE": [-0.26, 0.63, 4.7, 5.7, 6.3], "bonds_at_the_saddle": "H–H 0.97 Å", "log10_prefactor": 11.2}, {"step": "H2* + I* → HI* + H*", "rev-vdW-DF2": [1.37, 1.4, -3.8, -1.3, 0.4], "r²SCAN+rVV10": [1.43, 1.46, -4.4, -1.8, 0.0], "optB88-vdW": [1.38, 1.4, -3.8, -1.3, 0.5], "RPBE": [1.43, 1.47, -4.5, -1.9, 0.0], "bonds_at_the_saddle": "H–H 2.99 Å, H–I 1.64 Å", "log10_prefactor": 11.0}], "N(CH3)2*": [{"step": "N(CH3)2* → CH3NCH2* + H*", "values": "as above"}]}, "the_precursor_alone": {"about": "One dose and purge of the precursor on the clean face at 400 °C, in rev-vdW-DF2's simulation.", "gases_given_off_less_taken_up_per_nm2": {"I2(g)": 66000, "[CuI]3(g)": -44000, "[CuI]4(g)": -28, "I(g)": 12, "AlI3(g)": 7.2, "[CuI]2(g)": -0.34, "CuI(g)": -0.19}, "left_on_each_nm2": {"Cu*": 8.2, "I*": 5.5, "AlI3*": 0.26, "CuI*": 0.11}, "doubt": "For its gases to leave at 400 °C, the model's crowding has to weaken their binding: I2's by at least 1.6 eV and I's by at least 1.0 eV. On a real face they may stay, or react in another way.", "one_of_its_routes": "[CuI]3(g) → 3 Cu(s) + 3/2 I2(g)", "steps": [{"step": "[CuI]3(g) → 3 CuI*", "values": "as above"}, {"step": "CuI* → Cu* + I*", "times": "3", "values": "as above"}, {"step": "2 I* → I2(g)", "times": "3/2", "note": "No minimum was found for I2*, whose pieces stand for it.", "rev-vdW-DF2": [3.84, 3.84, -25.0, -18.0, -13.1], "r²SCAN+rVV10": [4.01, 4.01, -26.8, -19.5, -14.4], "optB88-vdW": [3.96, 3.96, -26.3, -19.1, -14.1], "RPBE": [3.15, 3.15, -17.7, -12.0, -8.0], "log10_prefactor": 15.8}, {"step": "Cu* → Cu(s)", "times": "3", "values": "as above"}]}, "by_thermodynamics": {"about": "Each reactant's most favourable overall reaction by itself or with the film, whatever its rate, among the calculated solids and this network's gases, by rev-vdW-DF2's free energy at 300 °C.", "[CuI]3": {"reaction": "21/5 CuAl(s) + [CuI]3(g) → 4/5 Cu9Al4(s) + AlI3(s)", "electronic energy, and free energy at 200, 300 and 400 °C with each gas at 1 bar, in eV": {"rev-vdW-DF2": [-3.82, -2.83, -2.64, -2.46], "r²SCAN+rVV10": [-4.36, -3.38, -3.19, -3.01], "optB88-vdW": [-3.97, -2.98, -2.79, -2.61], "RPBE": [-1.96, -0.97, -0.78, -0.6]}, "agreement": "The functionals agree on the sign at 300 °C, where they differ by up to 2.41 eV, or 103% of its mean size."}, "Al(N(CH3)2)3": {"reaction": "72/5 CuAl(s) + [Al(N(CH3)2)3]2(g) → 8/5 Cu9Al4(s) + Al4C3(s) + 6 AlN(s) + 9 CH4(g)", "electronic energy, and free energy at 200, 300 and 400 °C with each gas at 1 bar, in eV": {"rev-vdW-DF2": [-17.94, -23.33, -24.26, -25.19], "r²SCAN+rVV10": [-19.57, -24.96, -25.89, -26.82], "optB88-vdW": [-19.13, -24.52, -25.45, -26.38], "RPBE": [-16.71, -22.1, -23.03, -23.96]}, "agreement": "The functionals agree on the sign at 300 °C, where they differ by up to 2.86 eV, or 12% of its mean size."}, "H2": "none"}, "decomposition_in_the_gas": {"method": "Single points in Gaussian bases in our DFT code, on PBE0-D3(BJ) structures, for the single steps that a search with the learned potential OrbMol-v2 found likeliest. Saddles have transition-state theory's rates, and bonds that break without one a ceiling, from rejoining at every collision. The rates are for 10 Pa of the vapour in 100 Pa of N2, and are forward ones alone, so less is lost where the products rejoin. Surfaces, chains and routes of several steps aren't counted, and can be far faster. Against 5 measured rates of silanes' and aluminium alkyls' eliminations at high pressure, the rates were off by a mean factor of 18.1 in ωB97M-V, 19.8 in PBE0-D3(BJ) and 86.0 in r²SCAN-D4. As free-energy barriers, in ωB97M-V, 8 differences between them of over 0.2 eV (0.68 on average) were 29% off, and 100% had the right sign. So ωB97M-V missed our pass mark (tenfold, with differences under 50% off and 85% right in sign). No transition metal's rate was checked, nor the slowing at low pressure. These rates aren't in the simulation.", "[CuI]3": {"fastest_at_400_°C": "CuI → Cu + I", "doubts": ["These are the rates of the route through single CuI alone, and neither the vapour's rate nor a ceiling on it: at 300 °C it's mostly oligomers, which may decompose far faster by themselves."], "log10 of the calculated channels' forward rate per second at 200, 300 and 400 °C": {"ωB97M-V": [-33.1, -24.8, -18.9], "PBE0-D3(BJ)": [-33.4, -25.0, -19.1], "r²SCAN-D4": [-36.4, -27.5, -21.3], "ωB97M(2)": [-36.5, -27.6, -21.3]}, "notes_on_the_results": {"doubts": ["The splitting of Cu2I2 or Cu3I3 or Cu4I4 isn't counted as decomposition. In ωB97M-V, under 0.1% of the formula units in 10 Pa are single CuI at 100 °C, and under 0.1% at 400 °C. The total lacks their reactions with each other, and the oligomers' own channels."]}}, "Al(N(CH3)2)3": {"fastest_at_400_°C": "Al(N(CH3)2)3 → AlH(N(CH3)2)2 + CH3NCH2", "doubts": ["These are the rates of the route through single Al(N(CH3)2)3 alone, and neither the vapour's rate nor a ceiling on it: at 300 °C it's mostly oligomers, which may decompose far faster by themselves.", "Some of these results are doubtful; see the notes after them."], "log10 of the calculated channels' forward rate per second at 200, 300 and 400 °C": {"ωB97M-V": [-10.5, -5.0, -1.2], "PBE0-D3(BJ)": [-9.6, -4.3, -0.5], "r²SCAN-D4": [-8.3, -3.2, 0.4], "ωB97M(2)": [-10.5, -5.0, -1.2], "CCSD(T)": [-10.8, -5.3, -1.4]}, "notes_on_the_results": {"doubts": ["The splitting of Al2(N(CH3)2)6 isn't counted as decomposition. In ωB97M-V, under 0.1% of the formula units in 10 Pa are single Al(N(CH3)2)3 at 100 °C, and 16.8% at 400 °C. The total lacks their reactions with each other, and the oligomers' own channels."]}}, "H2": {"fastest_at_400_°C": "H2 → 2 H", "log10 of a ceiling on the calculated channels' forward rate per second at 200, 300 and 400 °C": {"ωB97M-V": [-39.8, -31.6, -25.8], "PBE0-D3(BJ)": [-38.0, -30.1, -24.5], "r²SCAN-D4": [-39.4, -31.3, -25.6], "ωB97M(2)": [-39.8, -31.6, -25.8], "CCSD(T)": [-40.2, -31.9, -26.1]}}}}, "simulated_growth": {"about": "Simulated every 25 °C. Growth is the metal's atoms a nm² in the last cycle, and counts from 0.15. It's unlimited, as in chemical vapour deposition, if it's over 30 or if a dose of the precursor by itself still deposits over a quarter as much after 200 to 1,900 s of it, on the shared steps, which lack any traps or routes that this cycle's add. That deposit may then still be changing, by tenfold or more. What one reactant deposits otherwise is named at about that share, and etching is a net loss of the metal. Such rates assume an endless supply of gas. Self-limited growth needn't be saturated, since the cycle may clear the residues that stop a reactant by itself. A window is where growth is self-limited, the metal's share of the deposit is within 9 at.% of the film's, the precursor doesn't go on depositing with its residues, and no foreign solid is named. One is named only if it's favoured at the end of every dose (in unlimited growth, of the precursor's), among the elements and the incomplete set of compounds, nearly all binary, that were calculated. The face also has to hold over one atom a nm² of each of its foreign elements, even if only in whole ligands, so a solid may be favoured within a window too. Of several, the one that gains most for each of its atoms is named, though another may be more stable. Where the cycles swing, and no solid passes that test in all of them, one that passes it in over half of them is named. All four functionals put every checked deposition from a halide, a carbonyl or RuO4 too far uphill, by about half of its enthalpy's mean size, so a lack of growth, or etching, may be false even where they agree.", "doubt": "For this halide the functionals may err downhill. rev-vdW-DF2's enthalpy of 1/4 [CuI]4(g) → Cu(s) + 1/2 I2(g) at 25 °C is 0.16 eV, 62% under ωB97M-V's 0.42 (which uses the metal's measured sublimation), and optB88-vdW's is near it. So their growth, above all by the precursor alone, may be false or begin too cold. Any metal from the precursor by itself grows at this compound face's rates, though it would soon cover the face, so such growth may be false. In rev-vdW-DF2 CuI's dose is over 10,000 times its vapour pressure at 50 to 175 °C, so it would probably just condense there. The model doesn't let it, so any growth there may be false. At 175 °C in optB88-vdW the cycles don't settle, but swing, and their mean is given. Such swings need the model's uniform layer, and may not be real. In rev-vdW-DF2 at 125 to 150 °C a dose converts or removes nearly all of the main solid in the one layer within reach, so with a deeper reach it might go on.", "rev-vdW-DF2": {"outcomes": {"50 to 100 °C": "self-limited growth, off the film's composition", "125 °C": "unlimited growth, off the film's composition, with solid C favoured; a dose converts or removes nearly all of the main solid within reach, so the amounts may depend on that assumed depth", "175 to 250 °C": "unlimited growth, off the film's composition, with solid C favoured; the co-reactant by itself, from the clean face, goes on depositing its own metal", "275 to 650 °C": "unlimited growth, off the film's composition; the co-reactant by itself, from the clean face, goes on depositing its own metal"}, "°C": [100, 150, 200, 250, 300, 350, 400], "Cu in a cycle": [82, 1500, 11000, 42000, 120000], "Al in a cycle": [1000, 18000, 180000, 1200000, 5600000], "Cu from the precursor alone": [1.3, 28, 330, 2400, 12000, 44000, 130000], "atoms from Al(N(CH3)2)3 alone, in one dose after a long exposure of the clean face": [0.46, 34, 1100, 17000, 180000, 1200000, 5600000], "still_changing_in_the_last_cycle": "175 °C"}, "r²SCAN+rVV10": {"outcomes": {"50 °C": "no growth of CuAl, with solid CuI favoured", "75 to 125 °C": "self-limited growth, off the film's composition", "150 to 250 °C": "unlimited growth, off the film's composition, with solid C favoured", "275 to 300 °C": "unlimited growth, off the film's composition; the co-reactant by itself, from the clean face, goes on depositing its own metal", "325 to 350 °C": "unlimited growth; the co-reactant by itself, from the clean face, goes on depositing its own metal", "375 to 650 °C": "unlimited growth, off the film's composition; the co-reactant by itself, from the clean face, goes on depositing its own metal"}, "°C": [100, 150, 200, 250, 300, 350, 400], "Cu in a cycle": [2.9, 11, 47, 320, 2400, 11000, 42000], "Al in a cycle": [0, 70, 1200, 13000, 100000], "Cu from the precursor alone": [0.1, 2.9, 44, 410, 2500, 11000, 42000], "atoms from Al(N(CH3)2)3 alone, in one dose after a long exposure of the clean face": [0, 0.042, 2.3, 69, 1200, 13000, 100000], "at_50_°C_where_the_cycles_give_no_growth": {"left_on_each_nm2": {"I*": 7.3, "Al(N(CH3)2)3I*": 1.5, "Cu*": 0.93, "H*": 0.28}, "most_limiting_step": "Al(N(CH3)2)3(g) → Al(N(CH3)2)3*, in the dose and purge of Al(N(CH3)2)3. Its barrier on the bare face is 0.00 eV. Made ten times faster both ways, it raises the growth a few cycles later from 0.0094 to 0.08, the most of 9 tried that pile up no residue. Over the last 20 of 200 more cycles the mean growth is 0.081 with that haste, and 0.0094 without."}}, "optB88-vdW": {"outcomes": {"50 to 100 °C": "self-limited growth, off the film's composition", "125 °C": "growth, off the film's composition, with solid C favoured; a dose converts or removes nearly all of the main solid within reach, so the amounts may depend on that assumed depth; the co-reactant by itself, from the clean face, goes on depositing its own metal", "150 °C": "unlimited growth, with solid C favoured; a dose converts or removes nearly all of the main solid within reach, so the amounts may depend on that assumed depth; the co-reactant by itself, from the clean face, goes on depositing its own metal", "175 °C": "unlimited growth, off the film's composition, with solid C favoured; a dose converts or removes nearly all of the main solid within reach, so the amounts may depend on that assumed depth; the co-reactant by itself, from the clean face, goes on depositing its own metal", "200 to 425 °C": "unlimited growth, off the film's composition, with solid C favoured; the co-reactant by itself, from the clean face, goes on depositing its own metal", "450 to 650 °C": "unlimited growth, off the film's composition; the co-reactant by itself, from the clean face, goes on depositing its own metal"}, "°C": [100, 150, 200, 250, 300, 350, 400], "Cu in a cycle": [6.3, 66, 80, 1300, 15000, 50000], "Al in a cycle": [0.41, 170, 4200, 130000, 860000, 3700000], "Cu from the precursor alone": [0.46, 11, 140, 1100, 6000, 23000, 67000], "atoms from Al(N(CH3)2)3 alone, in one dose after a long exposure of the clean face": [0.57, 44, 210, 2000, 72000, 840000, 3600000], "where_the_layer_swings_from_cycle_to_cycle_so_that_the_last_ones'_mean_is_given": "150 to 175 °C"}, "RPBE": {"outcomes": {"50 °C": "self-limited growth, off the film's composition", "75 °C": "growth, off the film's composition; a dose converts or removes nearly all of the main solid within reach, so the amounts may depend on that assumed depth; the co-reactant by itself, from the clean face, goes on depositing its own metal", "100 °C": "growth; a dose converts or removes nearly all of the main solid within reach, so the amounts may depend on that assumed depth; the co-reactant by itself, from the clean face, goes on depositing its own metal", "125 to 575 °C": "unlimited growth, off the film's composition; a dose converts or removes nearly all of the main solid within reach, so the amounts may depend on that assumed depth; the co-reactant by itself, from the clean face, goes on depositing its own metal", "600 to 650 °C": "unlimited growth, off the film's composition; the co-reactant by itself, from the clean face, goes on depositing its own metal"}, "°C": [100, 150, 200, 250, 300, 350, 400], "Cu in a cycle": [58, 67, 68, 69, 74, 84], "Al in a cycle": [890, 12000, 76000, 180000, 100000, 39000], "Cu from the precursor alone": [0, 0.0066, 0.061, 0.38, 1.6, 5.8], "atoms from Al(N(CH3)2)3 alone, in one dose after a long exposure of the clean face": [20, 910, 12000, 76000, 180000, 100000, 39000]}, "rev-vdW-DF2, if every adsorbate crowds every other": {"50 °C": "no growth of CuAl", "75 °C": "unlimited growth, off the film's composition, with solid CuI favoured", "100 to 200 °C": "unlimited growth, off the film's composition", "225 to 275 °C": "unlimited growth, off the film's composition, with solid C favoured", "300 to 375 °C": "unlimited growth, off the film's composition", "400 to 425 °C": "unlimited growth", "450 °C": "unlimited growth, off the film's composition", "475 to 650 °C": "unlimited growth, off the film's composition; the co-reactant by itself, from the clean face, goes on depositing its own metal"}, "rev-vdW-DF2, if a metal atom can join or leave the film with one halogen, as at a kink": {"50 to 100 °C": "self-limited growth, off the film's composition", "125 °C": "unlimited growth, off the film's composition, with solid C favoured; a dose converts or removes nearly all of the main solid within reach, so the amounts may depend on that assumed depth", "175 to 250 °C": "unlimited growth, off the film's composition, with solid C favoured; the co-reactant by itself, from the clean face, goes on depositing its own metal", "275 to 650 °C": "unlimited growth, off the film's composition; the co-reactant by itself, from the clean face, goes on depositing its own metal"}}, "one_simulated_cycle": {"about": "Cycle 22 of rev-vdW-DF2's simulation at 75 °C, on each nm². Only the largest amounts are given.", "doses": [{"dose": "[CuI]3", "gases_given_off_less_taken_up": {"[CuI]3(g)": -1.1, "AlI3(g)": 0.12, "I2(g)": 0.083, "CH3NCH2(g)": 0.071, "[CuI]4(g)": -0.064, "Al(N(CH3)2)I2(g)": 0.0055}, "left_after_its_purge": {"Cu*": 8.1, "I*": 7.3, "Al(N(CH3)2)2I*": 1.9, "AlI3*": 0.11}, "change_in_solids": {"Cu(s)": 4.2, "Cu3Al(s)": -0.18}}, {"dose": "Al(N(CH3)2)3", "gases_given_off_less_taken_up": {"CH3NCH2(g)": 3.2, "Al(N(CH3)2)2I(g)": 2.1, "[Al(N(CH3)2)3]2(g)": -1.3, "Al(N(CH3)2)I2(g)": 0.24, "AlI3(g)": 0.11, "Al(N(CH3)2)3(g)": -0.043}, "left_after_its_purge": {"Cu*": 8.1, "I*": 4.6, "Al(N(CH3)2)2I*": 2.0, "CH3NCH2*": 0.12, "CH3NCH*": 0.091, "H*": 0.073}, "change_in_solids": {"Cu(s)": -0.7, "Cu3Al(s)": 0.19}}, {"dose": "H2", "gases_given_off_less_taken_up": {"CH3NCH2(g)": 0.23, "H2(g)": 0.028}, "left_after_its_purge": {"Cu*": 8.1, "I*": 4.7, "Al(N(CH3)2)2I*": 1.9}, "change_in_solids": {"Cu(s)": -0.13, "Cu3Al(s)": 0.038}}]}, "simulated_window_up_to_400_°C": {"rev-vdW-DF2": "none", "r²SCAN+rVV10": "none", "optB88-vdW": "none", "RPBE": "none", "agreement": "No functional has one.", "rev-vdW-DF2, if every adsorbate crowds every other": "none", "rev-vdW-DF2, if a metal atom can join or leave the film with one halogen, as at a kink": "none", "self-limited growth, without the window's other conditions": {"rev-vdW-DF2": "50 to 100 °C", "r²SCAN+rVV10": "75 to 125 °C", "optB88-vdW": "50 to 100 °C", "RPBE": "50 °C"}}}